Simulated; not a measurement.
{"formula": "Ac2SeF4", "space_group": "R-3m", "property": "electric field gradients and quadrupole couplings", "method": {"name": "r²SCAN", "program": "dft", "known_error": "In our tests on 74 crystals, 83 quadrupole couplings of various elements lay typically 10% from the measured ones, and within 25% four times in five, though small ones can be far off."}, "notes": ["The gradients are for atoms at rest. Vzz is the tensor's principal value of largest size. A site's number counts its element's sites in the structure's order.", "We haven't compared a gradient at Ac with measurement, so the known error doesn't cover it.", "The values leave out spin–orbit coupling.", "The remaining notes are on the crystal's structure and ground state.", "The gap of a halide in r²SCAN is typically 25 to 35% too narrow, by our tests.", "With spin–orbit coupling a gap in r²SCAN is usually too narrow, so it needn't be nearer the real one than the gap without."], "structure": {"cell": {"a": 4.326, "c": 23.972}, "sites": [["Ac", "6c", 0, 0, 0.2432], ["Se", "3a", 0, 0, 0], ["F", "6c", 0, 0, 0.1383], ["F", "6c", 0, 0, 0.4322]], "relaxed_in": "r²SCAN", "starting_structure": "a calculated one from the Alexandria database"}, "values": {"sites": {"Ac": {"Vzz_1e21_V_per_m2": 15.9, "asymmetry": 0.0, "Vzz_axis": "along c (towards a neighbouring F)"}, "Se": {"Vzz_1e21_V_per_m2": -1.62, "asymmetry": 0.0}, "F1": {"Vzz_1e21_V_per_m2": 1.03, "asymmetry": 0.0}, "F2": {"Vzz_1e21_V_per_m2": -2.08, "asymmetry": 0.0}}}, "ground_state": {"method": "r²SCAN", "program": "dft", "energy_above_hull_meV_per_atom": 0, "magnetic_order": "none"}, "run_times": {"this_property": ["r²SCAN single point with electric field gradients (7 atoms, 338 k-points): 8 s on 4 vCPUs (AMD EPYC)."]}}